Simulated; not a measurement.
{"compound": "C8H20Sb2", "formula": "C8H20Sb2", "g_per_mol": 359.8, "smiles": "C[CH2][Sb]([CH2]C)[Sb]([CH2]C)[CH2]C", "crystal": "The start is a measured structure (at 169 K, Kuczkowski et al., 2011, doi:10.1021/om2005723; COD 4065116). As it's used here, it's in P-1 and is made of molecules, with 2 C8H20Sb2 in a primitive cell.", "method": "Plane-wave PAW DFT in VASP 6.6.1, at 520 eV, without spin–orbit coupling. rev-vdW-DF2 relaxed the crystal, with its cell and in its starting symmetry unless a mode at Γ proved clearly unstable, and the free molecule. r²SCAN-D4, r²SCAN+rVV10 and, in all but the dearest crystals, PBE0-D4 are single points on those structures. The compound is taken to stay this crystal and to evaporate whole: melting, other crystal forms, the loss of a ligand and decomposition weren't calculated, so a value doesn't show that it can be sublimed. Each molecule is in a cube that keeps it over 9 Å from its images, with a dipole correction. The crystal's k-mesh is 8×2×2 for its energies, in a primitive cell of 6.4×8.8×11.7 Å, and the same for its relaxation, as its chains need many points. PBE0's exact exchange is cut off at 7 Å in both phases. No larger or smaller molecule was tried in the vapour. Every method shares rev-vdW-DF2's harmonic vibrations. The crystal has no thermal expansion or disorder, which overstates the entropy of sublimation and the pressure. The gas is ideal, with one conformer and any mirror image. Above its melting point the real pressure is the liquid's, which is lower. The vibrations come from finite differences, of 0.015 Å in the gas and 0.015 Å in the crystal, in a cell of 300 atoms at one k-point, with Phonopy and no dipole–dipole correction. Imaginary modes count as real, and none as under 8 cm⁻¹. By our own approximation, each group that can turn has a weak further spring, so that its entropy tends to a free rotor's and doesn't grow without limit.", "known_errors": ["In a check against measurements, rev-vdW-DF2 met our marks for enthalpies and temperatures, but missed our mark for changes between like compounds. They're mostly halides, carbonyls, cyclopentadienyls and β-diketonates, with no amide or alkoxide. Some vibrations, single points and gases' shapes were redone after its first scores.", "On 69 measured crystals the enthalpy's mean error was 13% in rev-vdW-DF2, 13% in r²SCAN-D4, 19% in r²SCAN+rVV10 and 11% in PBE0-D4, with biases of +8%, +3%, +17% and +3%. Part of that is the measurements', as two of one compound differ by 13% on average, in the 39 that have several. In rev-vdW-DF2 the change between 92 like pairs was off by 14 kJ/mol (81% of its mean size), with the right sign in 40 of the 53 changes of 10 kJ/mol or more.", "On 29, the kelvins at which a measured pressure is reached were off by 8%, 12%, 8% and 12%, in that order of methods, and the pressures by a mean 1.0, 1.6, 1.0 and 1.7 powers of ten. For the 16 metal-organics, hypothetical packings included, log10 of the calculated pressure over the measured one averaged +1.2, +1.9, +0.1 and +2.4, and 9 M(acac)3's entropies of sublimation were 12 to 20% too high, which r²SCAN+rVV10's high enthalpies offset.", "Hypothetical packings were off by 24% in 25 enthalpies and 15% in 6 temperatures, in rev-vdW-DF2. The worst temperature, ZrBr4's, was off by -44%.", "A second DFT program, our DFT code, repeated 44 early crystals' static energies on the same structures. It differed by a mean 1.5% in r²SCAN+rVV10, but was always lower in rev-vdW-DF2: by 4 to 7% for compounds with carbon, and by up to 18% for halides.", "In small crystals, 680 eV (six tested) or finer grids (five) moved the static energies by 0.6% at most. Another 3 Å on the least vacuum and the mesh's least repeat (eleven) moved them by up to 0.3%, or 2% in SbI3. A larger cell for the vibrations moved six crystals' entropies by up to 1.6%, and their lowest optical modes by up to 7%, but in 39 whose first cell had forces of over 0.04 eV/Å it moved the entropy by up to 6%, and in 17 of those a low mode by 10 to 58%. ", "For a random 30 early molecules of over 35 atoms, a longer search of the gas's shapes, from another seed, gained at most 0.6 kJ/mol (0.3% of the static energy). "], "spin": {"net_unpaired_electrons": "0", "about": "No other spin of the crystal's own molecule was calculated."}, "sublimation": [{"change": "C8H20Sb2, crystal → C8H20Sb2, gas", "static_energy_kJ_per_mol": {"rev-vdW-DF2": 102.9, "r²SCAN-D4": 91.0, "r²SCAN+rVV10": 101.5, "PBE0-D4": 94.0, "range": "11.9 kJ/mol, 12% of their mean size"}, "enthalpy_at_298_K_kJ_per_mol": {"rev-vdW-DF2": 99.5, "r²SCAN-D4": 87.6, "r²SCAN+rVV10": 98.1, "PBE0-D4": 90.6, "range": "11.9 kJ/mol, 13% of their mean size"}, "entropy_at_298_K_and_1_bar_J_per_mol_K": 228, "zero_point_change_kJ_per_mol": -2.1}], "vapour_pressure_over_the_crystal": {"°C": [25, 75, 125], "log10_Pa": {"r²SCAN-D4": [1.5, 3.7, 5.4], "r²SCAN+rVV10": [-0.3, 2.2, 4.0], "PBE0-D4": [1.0, 3.3, 5.0]}, "K_at_which_it_is_133_Pa_(1_Torr)": {"rev-vdW-DF2": 352, "r²SCAN-D4": 310, "r²SCAN+rVV10": 347, "PBE0-D4": 320, "range": "42 K, 13% of their mean size"}}, "parts_of_the_first_static_energy_kJ_per_mol": {"parting_the_rigid_molecules_in_rev-vdW-DF2": 105.2, "their_relaxing_in_the_gas_in_rev-vdW-DF2": -2.3, "the_D4_term_of_r²SCAN-D4": 56.5, "the_D4_term_of_PBE0-D4": 99.9}, "in_rev-vdW-DF2": {"mean_bonds_Å": {"measured": {"Sb–Sb": 2.838, "Sb–C": 2.17}, "relaxed_crystal": {"Sb–C": 2.21}, "gas": {"Sb–Sb": 2.871, "Sb–C": 2.212}}, "crystal": {"density_g_per_cm3": 1.993, "short_contacts_between_molecules_Å": {"Sb···H": 3.28, "Sb···C": 3.93}, "lowest_optical_modes_at_Γ_cm-1": "29 33 34 49 54 63 65 66 70 73 74 78", "space_group": "P-1", "hall_symbol": "-P 1", "cell_Å_and_degrees": [6.377, 8.779, 11.655, 110.244, 92.141, 99.968], "fractional_sites": "Sb 0.2643 0.2330 0.2538; Sb 0.7234 0.2375 0.2609; C 0.3071 0.3394 0.0259; C 0.2876 0.8473 0.1549; C 0.6106 0.2254 0.5234; C 0.7967 0.6109 0.2926; C 0.2288 0.1840 0.0549; C 0.1664 0.9709 0.2374; C 0.7429 0.1528 0.4189; C 0.8109 0.5045 0.3708; H 0.2212 0.4390 0.0725; H 0.4796 0.3886 0.0550; H 0.2827 0.3145 0.9263; H 0.2792 0.8465 0.0600; H 0.2204 0.7199 0.1496; H 0.4586 0.8741 0.1891; H 0.6503 0.3620 0.5611; H 0.6388 0.1830 0.6005; H 0.4374 0.1885 0.4933; H 0.8950 0.5785 0.2149; H 0.8540 0.7440 0.3470; H 0.6306 0.5962 0.2539; H 0.3147 0.0846 0.0087; H 0.0565 0.1366 0.0263; H 0.1779 0.9723 0.3324; H 0.9946 0.9389 0.2039; H 0.6974 0.0165 0.3796; H 0.9152 0.1846 0.4513; H 0.7082 0.5329 0.4463; H 0.9764 0.5226 0.4109"}, "gas": {"C8H20Sb2": {"search": "The learned potential OrbMol-v2 relaxed 32 shaken starts, with any groups turned, and no other isomer tried. DFT relaxed the shape that it has in the crystal's start, and the potential's lowest. They ended within 0.3 kJ/mol.", "dipole_D": 0.55, "symmetry_within_0.3_Å": {"symmetry_number": 2, "is_chiral": true}, "lowest_modes_cm-1": "31 41 44 62 65 82 84 99 115 120 126 165", "structure_Å": "Sb 0.752 0.584 1.075; Sb -0.698 -0.578 -1.114; C 2.282 2.291 -1.036; C -2.025 2.169 1.317; C -1.493 -2.601 1.242; C 2.014 -1.764 -2.088; C 1.167 2.464 -0.008; C -1.058 1.310 2.125; C -2.106 -1.698 0.177; C 0.744 -2.229 -1.382; H 3.213 1.926 -0.574; H 1.998 1.570 -1.820; H 2.515 3.244 -1.540; H -1.552 3.099 0.969; H -2.902 2.455 1.922; H -2.399 1.640 0.425; H -0.878 -3.398 0.798; H -2.277 -3.091 1.845; H -0.848 -2.039 1.936; H 1.795 -1.311 -3.069; H 2.709 -2.603 -2.260; H 2.554 -1.011 -1.491; H 0.234 2.798 -0.483; H 1.441 3.203 0.761; H -1.550 0.401 2.508; H -0.676 1.859 3.001; H -2.757 -0.930 0.624; H -2.731 -2.277 -0.522; H 0.969 -2.650 -0.392; H 0.218 -2.999 -1.968"}}}, "doubts": ["Some of these results are doubtful; see the notes after them."], "notes_on_the_results": {"doubts": ["One k-point may be too few for the crystal's vibrations (its gap is 1.6 eV, and their cell has forces of up to 0.06 eV/Å), so the entropy and its lowest modes are less sure."]}, "run_times": ["r²SCAN single point on a molecule, to choose its spin, in VASP (30 atoms): 54 s on 16 vCPUs (AMD EPYC).", "rev-vdW-DF2 relaxation of a crystal and its cell in VASP (60 atoms): 444 s on 16 vCPUs (Intel Xeon).", "rev-vdW-DF2 force constants of a crystal by finite differences in VASP, 9 runs (300 atoms): 2,223 to 4,549 s each on 32 vCPUs (AMD EPYC, Intel Xeon).", "phonons and free energies from the force constants, in Phonopy (60 atoms): 3 s on 4 vCPUs (AMD EPYC).", "single points on a crystal, up to r²SCAN+rVV10, in VASP (60 atoms): 359 s on 16 vCPUs (Intel Xeon).", "single points on a crystal, up to PBE0, in VASP (60 atoms): 7,838 s on 32 vCPUs (Intel Xeon).", "rev-vdW-DF2 single point on a molecule in its crystal's shape, in VASP (30 atoms): 95 s on 16 vCPUs (Intel Xeon).", "a search of a molecule's shapes, with the learned potential OrbMol-v2 (30 atoms): 38 s on 8 vCPUs (AMD EPYC).", "rev-vdW-DF2 relaxation of a molecule in VASP, 2 runs (30 atoms): 209 to 291 s each on 16 vCPUs (AMD EPYC).", "rev-vdW-DF2 force constants of a molecule by finite differences in VASP, 2 runs (30 atoms): 1,680 to 2,124 s each on 16 vCPUs (AMD EPYC).", "single points on a molecule, up to r²SCAN+rVV10, in VASP (30 atoms): 189 s on 16 vCPUs (Intel Xeon).", "single points on a molecule, up to PBE0, in VASP (30 atoms): 167 s on 16 vCPUs (Intel Xeon)."]}